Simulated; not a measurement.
{"formula": "BaSrPtAg", "space_group": "Amm2", "property": "Bader charges", "method": {"name": "r²SCAN, with Bader's analysis of the density", "program": "our DFT code", "known_error": "In our tests on over 100 crystals, our DFT code's and VASP's mean charges of an element differed by 0.01 e in the median, and by about 0.3 e at most, in perchlorates, where our DFT code's match a calculation with all the electrons."}, "notes": ["A Bader charge is not an oxidation state: in a salt it's usually smaller, and in an alloy it also counts how the atoms share the space.", "Our own script averages the atoms' charges, and gives any maximum of the density on a bond between two like atoms of a non-metal or metalloid to those atoms.", "Electrons between the atoms, as in an electride, count as an atom's unless the density has a maximum there.", "The values leave out spin–orbit coupling."], "structure": {"cell": {"a": 4.707, "b": 4.418, "c": 11.714}, "sites": [["Ba", "2a", 0, 0, 0], ["Sr", "2b", 0.5, 0, 0.2794], ["Pt", "2a", 0, 0, 0.719], ["Ag", "2b", 0.5, 0, 0.5795]], "relaxed_in": "r²SCAN", "starting_structure": "a calculated one from the Alexandria database"}, "values": {"mean_charges_e": {"Ba": 1.16, "Sr": 1.33, "Pt": -1.57, "Ag": -0.92}, "mean_basin_volumes_Å3": {"Ba": 29.4, "Sr": 21.8, "Pt": 38.0, "Ag": 32.6}}, "ground_state": {"method": "r²SCAN", "program": "our DFT code", "energy_above_hull_meV_per_atom": 42, "magnetic_order": "none"}, "run_times": {"this_property": ["Our DFT code, r²SCAN single point with Bader charges (4 atoms, 1,728 k-points): 31 s on 4 vCPUs (AMD EPYC)."]}}